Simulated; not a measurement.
{"material": "amorphous Ga₀.₆Ta₀.₄O₁.₁₆N₀.₅ on GaN", "family": "amorphous insulators on GaN and silicon carbide", "design": {"channel": "GaN", "host": "Ga", "guest": "Ta", "share": 0.4, "nitrogen": 0.3}, "what": "one periodic stack of amorphous Ga₀.₆Ta₀.₄O₁.₁₆N₀.₅ and GaN(0001), with two interfaces", "formula": "Ga147Ta18H18N145O57", "method": "Quenched from the melt with the learned potential PET-MAD, and partly relaxed in r²SCAN with the channel's inner planes held. The barriers use this stack's line-up, HSE06 edges for the channel, and dielectric-dependent PBE0 edges for the vibrating glass. The channel is two mirrored halves, whose backs are capped with hydrogen and face each other across a gap.", "check_against_measurements": {"summary": "Barriers for holes were compared with 18 photoemission values from three groups, mostly of simple oxides on GaN. A change of insulator within one group's values was 0.63 eV off, against 1.03 eV for predicting no change, but among the metal oxides alone it was hardly better than predicting no change. Barriers for electrons failed the same check (1.6 eV off, no better than no change), and oxynitrides, the interface's own dipole and the other properties are unchecked.", "properties": {"barrier for holes": {"bar": "missed, with an error in a change of 0.63 eV, where 0.5 was allowed and predicting no change gives 1.03", "least_change_taken_as_resolved": "0.65 eV"}}, "failed": {"barrier for electrons": "an error in a change of 1.63 eV, against a bar of 0.50 and 1.60 for predicting no change"}}, "known_limit": "Against 12 measured cases on GaN and SiC, ten of this method's conduction edges were within about 0.8 eV, as often high as low. MgO's was about 3 eV too low, and that of an oxide of Al and Ti 1.5 eV too high. So a change in the barrier for electrons between insulators was no better than predicting none.", "caveats": ["By our own rule, a cell is partly crystallised if its cations' strongest Bragg peak is over half a perfect crystal's. Glassy ones have 0.15 to 0.4 of it, and some lie between.", "The hybrid's gaps of these glasses can miss those of real films by about 2 eV either way. Silica's is 9.9 eV against a measured 8.9 (Afanas'ev and Stesmans, 2000), and MgO's barriers on GaN are 2.3 eV for holes and 0.1 for electrons, against a measured 1.2 and 2.8 (Supardan and colleagues, 2019)."], "against_photoemission": "This very pair wasn't compared. In the check's Ga₂O₃ on GaN, the insulator's conduction edge over the channel's valence edge is 0.38 eV below one group's measured value, and the barrier for holes is within 0.1 eV of one group's measured value. Nitrogen moves the valence edge, and this design may miss by another amount.", "quench_ps": 14.4, "partly_crystallised": false, "strongest_bragg_peak_of_the_cations": 0.268, "barriers_ev": {"electrons": 0.992, "holes": 0.287}, "r2scan_gap_at_one_k_point_ev": 1.111, "largest_force_left_ev_angstrom": 0.047, "structure_from_learned_potential": {"lattice_angstrom": [[9.567, 5.524, 0.0], [-9.567, 5.524, 0.0], [0.0, 0.0, 46.557]], "sites_fractional": [["Ga", 0.9919, 0.5016, 0.6023], ["Ga", 0.1652, 0.8347, 0.5998], ["Ga", 0.9992, 0.0006, 0.601], ["Ga", 0.1621, 0.3345, 0.6013], ["Ga", 0.3276, 0.6668, 0.6025], ["Ga", 0.3328, 0.1715, 0.6028], ["Ga", 0.4951, 0.5041, 0.6047], ["Ga", 0.6625, 0.8378, 0.604], ["Ga", 0.4947, 0.0058, 0.6052], ["Ga", 0.6632, 0.3362, 0.6026], ["Ga", 0.8258, 0.6696, 0.6002], ["Ga", 0.8317, 0.1723, 0.6014], ["N", 0.1619, 0.6663, 0.5885], ["N", 0.3309, 0.0039, 0.5886], ["N", 0.1647, 0.1673, 0.5884], ["N", 0.3276, 0.5015, 0.5884], ["N", 0.4955, 0.8376, 0.5902], ["N", 0.4975, 0.3381, 0.5893], ["N", 0.6593, 0.6713, 0.5888], ["N", 0.8316, 0.0023, 0.5895], ["N", 0.6637, 0.1697, 0.5888], ["N", 0.8269, 0.502, 0.5881], ["N", 0.997, 0.8331, 0.5879], ["N", 0.997, 0.3376, 0.5886], ["Ga", 0.1664, 0.666, 0.5466], ["Ga", 0.3344, 0.0013, 0.5469], ["Ga", 0.1671, 0.1668, 0.5466], ["Ga", 0.3332, 0.5004, 0.547], ["Ga", 0.4995, 0.8342, 0.5478], ["Ga", 0.4999, 0.3345, 0.5473], ["Ga", 0.6644, 0.667, 0.547], ["Ga", 0.8326, 0.9997, 0.547], ["Ga", 0.6657, 0.1669, 0.5471], ["Ga", 0.8323, 0.4996, 0.5465], ["Ga", 0.9997, 0.8331, 0.5461], ["Ga", 0.9998, 0.334, 0.5466], ["N", 0.0, 0.5, 0.5331], ["N", 0.1667, 0.8333, 0.5331], ["N", 0.0, 0.0, 0.5331], ["N", 0.1667, 0.3333, 0.5331], ["N", 0.3333, 0.6667, 0.5331], ["N", 0.3333, 0.1667, 0.5331], ["N", 0.5, 0.5, 0.5331], ["N", 0.6667, 0.8333, 0.5331], ["N", 0.5, 0.0, 0.5331], ["N", 0.6667, 0.3333, 0.5331], ["N", 0.8333, 0.6667, 0.5331], ["N", 0.8333, 0.1667, 0.5331], ["Ga", 0.0, 0.5, 0.4911], ["Ga", 0.1667, 0.8333, 0.4911], ["Ga", 0.0, 0.0, 0.4911], ["Ga", 0.1667, 0.3333, 0.4911], ["Ga", 0.3333, 0.6667, 0.4911], ["Ga", 0.3333, 0.1667, 0.4911], ["Ga", 0.5, 0.5, 0.4911], ["Ga", 0.6667, 0.8333, 0.4911], ["Ga", 0.5, 0.0, 0.4911], ["Ga", 0.6667, 0.3333, 0.4911], ["Ga", 0.8333, 0.6667, 0.4911], ["Ga", 0.8333, 0.1667, 0.4911], ["N", 0.1667, 0.6667, 0.4773], ["N", 0.3333, 1.0, 0.4773], ["N", 0.1667, 0.1667, 0.4773], ["N", 0.3333, 0.5, 0.4773], ["N", 0.5, 0.8333, 0.4773], ["N", 0.5, 0.3333, 0.4773], ["N", 0.6667, 0.6667, 0.4773], ["N", 0.8333, 1.0, 0.4773], ["N", 0.6667, 0.1667, 0.4773], ["N", 0.8333, 0.5, 0.4773], ["N", 0.0, 0.8333, 0.4773], ["N", 1.0, 0.3333, 0.4773], ["Ga", 0.1667, 0.6667, 0.4353], ["Ga", 0.3333, 1.0, 0.4353], ["Ga", 0.1667, 0.1667, 0.4353], ["Ga", 0.3333, 0.5, 0.4353], ["Ga", 0.5, 0.8333, 0.4353], ["Ga", 0.5, 0.3333, 0.4353], ["Ga", 0.6667, 0.6667, 0.4353], ["Ga", 0.8333, 1.0, 0.4353], ["Ga", 0.6667, 0.1667, 0.4353], ["Ga", 0.8333, 0.5, 0.4353], ["Ga", 0.0, 0.8333, 0.4353], ["Ga", 1.0, 0.3333, 0.4353], ["N", 0.0, 0.5, 0.4216], ["N", 0.1667, 0.8333, 0.4216], ["N", 0.0, 0.0, 0.4216], ["N", 0.1667, 0.3333, 0.4216], ["N", 0.3333, 0.6667, 0.4216], ["N", 0.3333, 0.1667, 0.4216], ["N", 0.5, 0.5, 0.4216], ["N", 0.6667, 0.8333, 0.4216], ["N", 0.5, 0.0, 0.4216], ["N", 0.6667, 0.3333, 0.4216], ["N", 0.8333, 0.6667, 0.4216], ["N", 0.8333, 0.1667, 0.4216], ["Ga", 0.0, 0.5, 0.3795], ["Ga", 0.1667, 0.8333, 0.3795], ["Ga", 0.0, 0.0, 0.3795], ["Ga", 0.1667, 0.3333, 0.3795], ["Ga", 0.3333, 0.6667, 0.3795], ["Ga", 0.3333, 0.1667, 0.3795], ["Ga", 0.5, 0.5, 0.3795], ["Ga", 0.6667, 0.8333, 0.3795], ["Ga", 0.5, 0.0, 0.3795], ["Ga", 0.6667, 0.3333, 0.3795], ["Ga", 0.8333, 0.6667, 0.3795], ["Ga", 0.8333, 0.1667, 0.3795], ["N", 0.1667, 0.6667, 0.3658], ["N", 0.3333, 1.0, 0.3658], ["N", 0.1667, 0.1667, 0.3658], ["N", 0.3333, 0.5, 0.3658], ["N", 0.5, 0.8333, 0.3658], ["N", 0.5, 0.3333, 0.3658], ["N", 0.6667, 0.6667, 0.3658], ["N", 0.8333, 1.0, 0.3658], ["N", 0.6667, 0.1667, 0.3658], ["N", 0.8333, 0.5, 0.3658], ["N", 0.0, 0.8333, 0.3658], ["N", 1.0, 0.3333, 0.3658], ["H", 0.3333, 1.0, 0.3439], ["H", 0.1667, 0.1667, 0.3439], ["H", 0.3333, 0.5, 0.3439], ["H", 0.5, 0.8333, 0.3439], ["H", 0.6667, 0.6667, 0.3439], ["H", 0.6667, 0.1667, 0.3439], ["H", 0.8333, 0.5, 0.3439], ["H", 0.0, 0.8333, 0.3439], ["H", 1.0, 0.3333, 0.3439], ["Ga", 0.0026, 0.5008, 0.9995], ["Ga", 0.1675, 0.8357, 0.9995], ["Ga", 0.0008, 0.0022, 0.0005], ["Ga", 0.1691, 0.3329, 0.0009], ["Ga", 0.3291, 0.6599, 0.9979], ["Ga", 0.3343, 0.1677, 0.9977], ["Ga", 0.5005, 0.5032, 0.0017], ["Ga", 0.6615, 0.833, 0.9999], ["Ga", 0.4939, 0.9956, 0.9994], ["Ga", 0.669, 0.3436, 0.9975], ["Ga", 0.8371, 0.6697, 0.9994], ["Ga", 0.832, 0.1669, 0.0067], ["N", 0.1669, 0.6682, 0.013], ["N", 0.3332, 0.0025, 0.0135], ["N", 0.1675, 0.166, 0.0137], ["N", 0.3308, 0.5, 0.0151], ["N", 0.4933, 0.8303, 0.0139], ["N", 0.501, 0.3321, 0.0137], ["N", 0.6719, 0.6726, 0.0139], ["N", 0.8317, 0.9998, 0.0139], ["N", 0.6638, 0.1689, 0.0109], ["N", 0.8363, 0.5021, 0.0137], ["N", 0.0006, 0.8353, 0.0139], ["N", 0.0004, 0.3327, 0.0141], ["Ga", 0.1676, 0.6675, 0.0551], ["Ga", 0.3328, 0.0006, 0.0553], ["Ga", 0.1678, 0.1666, 0.0556], ["Ga", 0.3334, 0.501, 0.0562], ["Ga", 0.4982, 0.8321, 0.0555], ["Ga", 0.4998, 0.3325, 0.0553], ["Ga", 0.6678, 0.6674, 0.0557], ["Ga", 0.8332, 0.9981, 0.0565], ["Ga", 0.6641, 0.1672, 0.0557], ["Ga", 0.8337, 0.5004, 0.0554], ["Ga", 0.0001, 0.8329, 0.0556], ["Ga", 0.0021, 0.3352, 0.0566], ["N", 0.0, 0.5, 0.0695], ["N", 0.1667, 0.8333, 0.0695], ["N", 0.0, 0.0, 0.0695], ["N", 0.1667, 0.3333, 0.0695], ["N", 0.3333, 0.6667, 0.0695], ["N", 0.3333, 0.1667, 0.0695], ["N", 0.5, 0.5, 0.0695], ["N", 0.6667, 0.8333, 0.0695], ["N", 0.5, 0.0, 0.0695], ["N", 0.6667, 0.3333, 0.0695], ["N", 0.8333, 0.6667, 0.0695], ["N", 0.8333, 0.1667, 0.0695], ["Ga", 0.0, 0.5, 0.1116], ["Ga", 0.1667, 0.8333, 0.1116], ["Ga", 0.0, 0.0, 0.1116], ["Ga", 0.1667, 0.3333, 0.1116], ["Ga", 0.3333, 0.6667, 0.1116], ["Ga", 0.3333, 0.1667, 0.1116], ["Ga", 0.5, 0.5, 0.1116], ["Ga", 0.6667, 0.8333, 0.1116], ["Ga", 0.5, 0.0, 0.1116], ["Ga", 0.6667, 0.3333, 0.1116], ["Ga", 0.8333, 0.6667, 0.1116], ["Ga", 0.8333, 0.1667, 0.1116], ["N", 0.1667, 0.6667, 0.1253], ["N", 0.3333, 1.0, 0.1253], ["N", 0.1667, 0.1667, 0.1253], ["N", 0.3333, 0.5, 0.1253], ["N", 0.5, 0.8333, 0.1253], ["N", 0.5, 0.3333, 0.1253], ["N", 0.6667, 0.6667, 0.1253], ["N", 0.8333, 1.0, 0.1253], ["N", 0.6667, 0.1667, 0.1253], ["N", 0.8333, 0.5, 0.1253], ["N", 0.0, 0.8333, 0.1253], ["N", 1.0, 0.3333, 0.1253], ["Ga", 0.1667, 0.6667, 0.1674], ["Ga", 0.3333, 1.0, 0.1674], ["Ga", 0.1667, 0.1667, 0.1674], ["Ga", 0.3333, 0.5, 0.1674], ["Ga", 0.5, 0.8333, 0.1674], ["Ga", 0.5, 0.3333, 0.1674], ["Ga", 0.6667, 0.6667, 0.1674], ["Ga", 0.8333, 1.0, 0.1674], ["Ga", 0.6667, 0.1667, 0.1674], ["Ga", 0.8333, 0.5, 0.1674], ["Ga", 0.0, 0.8333, 0.1674], ["Ga", 1.0, 0.3333, 0.1674], ["N", 0.0, 0.5, 0.1811], ["N", 0.1667, 0.8333, 0.1811], ["N", 0.0, 0.0, 0.1811], ["N", 0.1667, 0.3333, 0.1811], ["N", 0.3333, 0.6667, 0.1811], ["N", 0.3333, 0.1667, 0.1811], ["N", 0.5, 0.5, 0.1811], ["N", 0.6667, 0.8333, 0.1811], ["N", 0.5, 0.0, 0.1811], ["N", 0.6667, 0.3333, 0.1811], ["N", 0.8333, 0.6667, 0.1811], ["N", 0.8333, 0.1667, 0.1811], ["Ga", 0.0, 0.5, 0.2231], ["Ga", 0.1667, 0.8333, 0.2231], ["Ga", 0.0, 0.0, 0.2231], ["Ga", 0.1667, 0.3333, 0.2231], ["Ga", 0.3333, 0.6667, 0.2231], ["Ga", 0.3333, 0.1667, 0.2231], ["Ga", 0.5, 0.5, 0.2231], ["Ga", 0.6667, 0.8333, 0.2231], ["Ga", 0.5, 0.0, 0.2231], ["Ga", 0.6667, 0.3333, 0.2231], ["Ga", 0.8333, 0.6667, 0.2231], ["Ga", 0.8333, 0.1667, 0.2231], ["N", 0.1667, 0.6667, 0.2369], ["N", 0.3333, 1.0, 0.2369], ["N", 0.1667, 0.1667, 0.2369], ["N", 0.3333, 0.5, 0.2369], ["N", 0.5, 0.8333, 0.2369], ["N", 0.5, 0.3333, 0.2369], ["N", 0.6667, 0.6667, 0.2369], ["N", 0.8333, 1.0, 0.2369], ["N", 0.6667, 0.1667, 0.2369], ["N", 0.8333, 0.5, 0.2369], ["N", 0.0, 0.8333, 0.2369], ["N", 1.0, 0.3333, 0.2369], ["H", 0.3333, 1.0, 0.2588], ["H", 0.1667, 0.1667, 0.2588], ["H", 0.3333, 0.5, 0.2588], ["H", 0.5, 0.8333, 0.2588], ["H", 0.6667, 0.6667, 0.2588], ["H", 0.6667, 0.1667, 0.2588], ["H", 0.8333, 0.5, 0.2588], ["H", 0.0, 0.8333, 0.2588], ["H", 1.0, 0.3333, 0.2588], ["Ta", 0.7145, 0.8693, 0.7837], ["O", 0.0611, 0.418, 0.6868], ["Ta", 0.9979, 0.8598, 0.9389], ["N", 0.01, 0.4783, 0.849], ["O", 0.9282, 0.0862, 0.684], ["O", 0.4878, 0.4438, 0.7408], ["Ta", 0.9873, 0.8231, 0.7118], ["Ta", 0.6667, 0.9071, 0.8766], ["N", 0.2649, 0.5417, 0.7402], ["N", 0.626, 0.5044, 0.9052], ["O", 0.7064, 0.3953, 0.9583], ["N", 0.278, 0.3065, 0.698], ["O", 0.4289, 0.5441, 0.7996], ["O", 0.9807, 0.9894, 0.9608], ["O", 0.3885, 0.9855, 0.7892], ["Ga", 0.3406, 0.7814, 0.8746], ["O", 0.8401, 0.8515, 0.8113], ["O", 0.4625, 0.3068, 0.7931], ["Ta", 0.8257, 0.5408, 0.6625], ["O", 0.9651, 0.2363, 0.7419], ["N", 0.074, 0.3765, 0.9046], ["Ga", 0.8328, 0.2138, 0.7756], ["O", 0.9541, 0.732, 0.746], ["O", 0.1792, 0.8404, 0.641], ["O", 0.5518, 0.7629, 0.9067], ["N", 0.8069, 0.3706, 0.9058], ["N", 0.6256, 0.7141, 0.8565], ["Ga", 0.8657, 0.0609, 0.7214], ["Ta", 0.101, 0.6435, 0.8271], ["Ta", 0.3431, 0.0293, 0.9331], ["N", 0.3303, 0.6035, 0.8624], ["Ga", 0.6038, 0.3841, 0.7251], ["O", 0.9844, 0.5202, 0.7343], ["N", 0.3312, 0.1735, 0.6449], ["Ta", 0.8899, 0.5168, 0.9373], ["Ga", 0.3339, 0.1166, 0.7911], ["O", 0.8247, 0.0133, 0.8513], ["O", 0.7164, 0.4791, 0.6957], ["Ga", 0.6631, 0.0269, 0.6571], ["O", 0.2244, 0.6227, 0.803], ["N", 0.0118, 0.4845, 0.9589], ["O", 0.913, 0.3987, 0.7849], ["Ga", 0.1438, 0.4321, 0.8671], ["Ta", 0.5715, 0.078, 0.7243], ["O", 0.054, 0.9688, 0.8543], ["N", 0.5108, 0.0375, 0.6454], ["O", 0.6851, 0.3655, 0.8585], ["O", 0.4445, 0.8969, 0.7345], ["N", 0.4656, 0.5064, 0.6442], ["O", 0.1828, 0.3278, 0.7765], ["N", 0.4923, 0.1917, 0.7065], ["O", 0.1463, 0.3034, 0.6407], ["N", 0.4358, 0.3933, 0.857], ["Ga", 0.4669, 0.6733, 0.8301], ["O", 0.4596, 0.9715, 0.9591], ["O", 0.7085, 0.4625, 0.7586], ["N", 0.8517, 0.6724, 0.9569], ["O", 0.6337, 0.8592, 0.9623], ["Ta", 0.1437, 0.6703, 0.6628], ["N", 0.9918, 0.6956, 0.684], ["O", 0.8277, 0.8181, 0.6972], ["Ga", 0.3481, 0.3482, 0.9462], ["O", 0.1471, 0.0807, 0.8018], ["Ta", 0.4874, 0.5366, 0.885], ["Ta", 0.9012, 0.5443, 0.7663], ["Ta", 0.0592, 0.8325, 0.8792], ["O", 0.6991, 0.1328, 0.8056], ["O", 0.3428, 0.4406, 0.9124], ["Ga", 0.8415, 0.908, 0.663], ["O", 0.0913, 0.2546, 0.8456], ["Ta", 0.0944, 0.1439, 0.7674], ["N", 0.1905, 0.793, 0.8562], ["O", 0.8952, 0.6636, 0.8556], ["N", 0.5234, 0.9243, 0.8577], ["N", 0.337, 0.1726, 0.9564], ["O", 0.7995, 0.6642, 0.64], ["N", 0.3191, 0.6464, 0.9561], ["O", 0.0046, 0.9704, 0.6412], ["O", 0.7306, 0.9834, 0.7501], ["O", 0.1677, 0.9865, 0.6967], ["O", 0.1812, 0.3349, 0.9614], ["Ga", 0.9977, 0.2605, 0.6651], ["O", 0.9887, 0.6659, 0.799], ["Ga", 0.7635, 0.6932, 0.836], ["Ta", 0.5247, 0.004, 0.8175], ["O", 0.6682, 0.5272, 0.8138], ["Ga", 0.4887, 0.6719, 0.6593], ["Ga", 0.5607, 0.5079, 0.779], ["O", 0.9224, 0.097, 0.7919], ["Ga", 0.3187, 0.3384, 0.6587], ["N", 0.6614, 0.8534, 0.6467], ["Ga", 0.3586, 0.7184, 0.7218], ["Ga", 0.5061, 0.1922, 0.6602], ["Ga", 0.0732, 0.4233, 0.726], ["Ga", 0.8858, 0.2502, 0.9055], ["O", 0.691, 0.0696, 0.697], ["O", 0.4587, 0.655, 0.6988], ["N", 0.9763, 0.5208, 0.6425], ["N", 0.497, 0.5085, 0.9627], ["Ga", 0.2743, 0.5196, 0.7804], ["O", 0.2399, 0.7286, 0.6968], ["O", 0.6599, 0.7019, 0.767], ["Ta", 0.9964, 0.0743, 0.8329], ["N", 0.1717, 0.9518, 0.9098], ["O", 0.1625, 0.8643, 0.9602], ["O", 0.9034, 0.8393, 0.904], ["Ta", 0.4704, 0.8063, 0.9402], ["Ga", 0.1764, 0.9989, 0.6564], ["Ga", 0.8733, 0.488, 0.8709], ["O", 0.6656, 0.3539, 0.6435], ["O", 0.2579, 0.1286, 0.753], ["Ga", 0.3697, 0.4745, 0.718], ["O", 0.369, 0.8582, 0.9115], ["N", 0.5503, 0.8401, 0.8037], ["Ga", 0.6184, 0.3298, 0.8995], ["O", 0.4758, 0.1572, 0.9072], ["O", 0.9905, 0.0059, 0.7374], ["O", 0.46, 0.1402, 0.8329], ["O", 0.7582, 0.066, 0.9025], ["O", 0.9954, 0.659, 0.9079], ["Ga", 0.6564, 0.5525, 0.9445], ["Ta", 0.5371, 0.3408, 0.8335], ["Ga", 0.3022, 0.1649, 0.714], ["O", 0.8357, 0.1746, 0.6416], ["O", 0.3118, 0.6714, 0.6432], ["O", 0.6881, 0.2029, 0.7506], ["Ga", 0.1644, 0.4699, 0.9394]]}, "structure_after_r2scan": {"lattice_angstrom": [[9.567, 5.524, 0.0], [-9.567, 5.524, 0.0], [0.0, 0.0, 46.557]], "sites_fractional": [["Ga", 0.9951, 0.5008, 0.6028], ["Ga", 0.1677, 0.8344, 0.5996], ["Ga", 0.0008, 0.9988, 0.6012], ["Ga", 0.1636, 0.3321, 0.6017], ["Ga", 0.3304, 0.6658, 0.6025], ["Ga", 0.3353, 0.1699, 0.6029], ["Ga", 0.4967, 0.5012, 0.605], ["Ga", 0.664, 0.8348, 0.6041], ["Ga", 0.4974, 0.004, 0.6053], ["Ga", 0.6659, 0.3351, 0.6028], ["Ga", 0.8278, 0.6678, 0.6008], ["Ga", 0.8334, 0.1703, 0.6018], ["N", 0.1645, 0.6658, 0.5885], ["N", 0.3339, 0.003, 0.5886], ["N", 0.1664, 0.1655, 0.5885], ["N", 0.3291, 0.4996, 0.5886], ["N", 0.498, 0.8362, 0.5901], ["N", 0.4999, 0.3365, 0.5893], ["N", 0.6615, 0.6689, 0.5889], ["N", 0.8333, 0.0003, 0.5895], ["N", 0.6662, 0.1689, 0.5889], ["N", 0.8299, 0.5013, 0.5884], ["N", 0.9985, 0.8313, 0.588], ["N", 0.9989, 0.3362, 0.5889], ["Ga", 0.1666, 0.6659, 0.5466], ["Ga", 0.3349, 0.0014, 0.5468], ["Ga", 0.1673, 0.1667, 0.5467], ["Ga", 0.3333, 0.5001, 0.5471], ["Ga", 0.5, 0.8343, 0.5477], ["Ga", 0.5002, 0.3343, 0.5474], ["Ga", 0.6648, 0.6667, 0.5472], ["Ga", 0.8328, 0.9995, 0.5471], ["Ga", 0.6661, 0.1669, 0.5472], ["Ga", 0.8326, 0.4996, 0.5467], ["Ga", 0.9996, 0.8328, 0.5462], ["Ga", 0.0001, 0.3339, 0.5469], ["N", 0.0, 0.5, 0.5331], ["N", 0.1667, 0.8333, 0.5331], ["N", 0.0, 0.0, 0.5331], ["N", 0.1667, 0.3333, 0.5331], ["N", 0.3333, 0.6667, 0.5331], ["N", 0.3333, 0.1667, 0.5331], ["N", 0.5, 0.5, 0.5331], ["N", 0.6667, 0.8333, 0.5331], ["N", 0.5, 0.0, 0.5331], ["N", 0.6667, 0.3333, 0.5331], ["N", 0.8333, 0.6667, 0.5331], ["N", 0.8333, 0.1667, 0.5331], ["Ga", 0.0, 0.5, 0.4911], ["Ga", 0.1667, 0.8333, 0.4911], ["Ga", 0.0, 0.0, 0.4911], ["Ga", 0.1667, 0.3333, 0.4911], ["Ga", 0.3333, 0.6667, 0.4911], ["Ga", 0.3333, 0.1667, 0.4911], ["Ga", 0.5, 0.5, 0.4911], ["Ga", 0.6667, 0.8333, 0.4911], ["Ga", 0.5, 0.0, 0.4911], ["Ga", 0.6667, 0.3333, 0.4911], ["Ga", 0.8333, 0.6667, 0.4911], ["Ga", 0.8333, 0.1667, 0.4911], ["N", 0.1667, 0.6667, 0.4773], ["N", 0.3333, 1.0, 0.4773], ["N", 0.1667, 0.1667, 0.4773], ["N", 0.3333, 0.5, 0.4773], ["N", 0.5, 0.8333, 0.4773], ["N", 0.5, 0.3333, 0.4773], ["N", 0.6667, 0.6667, 0.4773], ["N", 0.8333, 1.0, 0.4773], ["N", 0.6667, 0.1667, 0.4773], ["N", 0.8333, 0.5, 0.4773], ["N", 0.0, 0.8333, 0.4773], ["N", 1.0, 0.3333, 0.4773], ["Ga", 0.1667, 0.6667, 0.4353], ["Ga", 0.3333, 1.0, 0.4353], ["Ga", 0.1667, 0.1667, 0.4353], ["Ga", 0.3333, 0.5, 0.4353], ["Ga", 0.5, 0.8333, 0.4353], ["Ga", 0.5, 0.3333, 0.4353], ["Ga", 0.6667, 0.6667, 0.4353], ["Ga", 0.8333, 1.0, 0.4353], ["Ga", 0.6667, 0.1667, 0.4353], ["Ga", 0.8333, 0.5, 0.4353], ["Ga", 0.0, 0.8333, 0.4353], ["Ga", 1.0, 0.3333, 0.4353], ["N", 0.0, 0.5, 0.4216], ["N", 0.1667, 0.8333, 0.4216], ["N", 0.0, 0.0, 0.4216], ["N", 0.1667, 0.3333, 0.4216], ["N", 0.3333, 0.6667, 0.4216], ["N", 0.3333, 0.1667, 0.4216], ["N", 0.5, 0.5, 0.4216], ["N", 0.6667, 0.8333, 0.4216], ["N", 0.5, 0.0, 0.4216], ["N", 0.6667, 0.3333, 0.4216], ["N", 0.8333, 0.6667, 0.4216], ["N", 0.8333, 0.1667, 0.4216], ["Ga", 0.0, 0.5, 0.3795], ["Ga", 0.1667, 0.8333, 0.3795], ["Ga", 0.0, 0.0, 0.3795], ["Ga", 0.1667, 0.3333, 0.3795], ["Ga", 0.3333, 0.6667, 0.3795], ["Ga", 0.3333, 0.1667, 0.3795], ["Ga", 0.5, 0.5, 0.3795], ["Ga", 0.6667, 0.8333, 0.3795], ["Ga", 0.5, 0.0, 0.3795], ["Ga", 0.6667, 0.3333, 0.3795], ["Ga", 0.8333, 0.6667, 0.3795], ["Ga", 0.8333, 0.1667, 0.3795], ["N", 0.1667, 0.6667, 0.3658], ["N", 0.3333, 1.0, 0.3658], ["N", 0.1667, 0.1667, 0.3658], ["N", 0.3333, 0.5, 0.3658], ["N", 0.5, 0.8333, 0.3658], ["N", 0.5, 0.3333, 0.3658], ["N", 0.6667, 0.6667, 0.3658], ["N", 0.8333, 1.0, 0.3658], ["N", 0.6667, 0.1667, 0.3658], ["N", 0.8333, 0.5, 0.3658], ["N", 0.0, 0.8333, 0.3658], ["N", 1.0, 0.3333, 0.3658], ["H", 0.3333, 1.0, 0.3439], ["H", 0.1667, 0.1667, 0.3439], ["H", 0.3333, 0.5, 0.3439], ["H", 0.5, 0.8333, 0.3439], ["H", 0.6667, 0.6667, 0.3439], ["H", 0.6667, 0.1667, 0.3439], ["H", 0.8333, 0.5, 0.3439], ["H", 0.0, 0.8333, 0.3439], ["H", 1.0, 0.3333, 0.3439], ["Ga", 0.0045, 0.4988, 0.9996], ["Ga", 0.1693, 0.8343, 0.9996], ["Ga", 0.0027, 0.9996, 0.0001], ["Ga", 0.1719, 0.331, 0.0009], ["Ga", 0.3309, 0.658, 0.998], ["Ga", 0.3368, 0.165, 0.9978], ["Ga", 0.5026, 0.5014, 0.0015], ["Ga", 0.6641, 0.8321, 0.0004], ["Ga", 0.496, 0.9931, 0.9996], ["Ga", 0.671, 0.3416, 0.9977], ["Ga", 0.8393, 0.6679, 0.9993], ["Ga", 0.8345, 0.1659, 0.0063], ["N", 0.169, 0.6669, 0.0131], ["N", 0.3353, 0.0, 0.0137], ["N", 0.1692, 0.1634, 0.0137], ["N", 0.3334, 0.4986, 0.0152], ["N", 0.4954, 0.8286, 0.0142], ["N", 0.5031, 0.3303, 0.0139], ["N", 0.6739, 0.671, 0.0139], ["N", 0.8346, 0.9991, 0.0139], ["N", 0.6657, 0.167, 0.0113], ["N", 0.8385, 0.5006, 0.0139], ["N", 0.0026, 0.8337, 0.014], ["N", 0.0032, 0.3312, 0.0142], ["Ga", 0.1678, 0.6674, 0.055], ["Ga", 0.333, 0.0004, 0.0553], ["Ga", 0.1678, 0.1662, 0.0554], ["Ga", 0.3337, 0.5008, 0.0561], ["Ga", 0.4982, 0.8319, 0.0555], ["Ga", 0.5, 0.3323, 0.0553], ["Ga", 0.668, 0.6671, 0.0555], ["Ga", 0.8336, 0.9981, 0.0563], ["Ga", 0.6642, 0.1671, 0.0555], ["Ga", 0.8339, 0.5004, 0.0554], ["Ga", 0.0002, 0.8327, 0.0555], ["Ga", 0.0023, 0.335, 0.0565], ["N", 0.0, 0.5, 0.0695], ["N", 0.1667, 0.8333, 0.0695], ["N", 0.0, 0.0, 0.0695], ["N", 0.1667, 0.3333, 0.0695], ["N", 0.3333, 0.6667, 0.0695], ["N", 0.3333, 0.1667, 0.0695], ["N", 0.5, 0.5, 0.0695], ["N", 0.6667, 0.8333, 0.0695], ["N", 0.5, 0.0, 0.0695], ["N", 0.6667, 0.3333, 0.0695], ["N", 0.8333, 0.6667, 0.0695], ["N", 0.8333, 0.1667, 0.0695], ["Ga", 0.0, 0.5, 0.1116], ["Ga", 0.1667, 0.8333, 0.1116], ["Ga", 0.0, 0.0, 0.1116], ["Ga", 0.1667, 0.3333, 0.1116], ["Ga", 0.3333, 0.6667, 0.1116], ["Ga", 0.3333, 0.1667, 0.1116], ["Ga", 0.5, 0.5, 0.1116], ["Ga", 0.6667, 0.8333, 0.1116], ["Ga", 0.5, 0.0, 0.1116], ["Ga", 0.6667, 0.3333, 0.1116], ["Ga", 0.8333, 0.6667, 0.1116], ["Ga", 0.8333, 0.1667, 0.1116], ["N", 0.1667, 0.6667, 0.1253], ["N", 0.3333, 1.0, 0.1253], ["N", 0.1667, 0.1667, 0.1253], ["N", 0.3333, 0.5, 0.1253], ["N", 0.5, 0.8333, 0.1253], ["N", 0.5, 0.3333, 0.1253], ["N", 0.6667, 0.6667, 0.1253], ["N", 0.8333, 1.0, 0.1253], ["N", 0.6667, 0.1667, 0.1253], ["N", 0.8333, 0.5, 0.1253], ["N", 0.0, 0.8333, 0.1253], ["N", 1.0, 0.3333, 0.1253], ["Ga", 0.1667, 0.6667, 0.1674], ["Ga", 0.3333, 1.0, 0.1674], ["Ga", 0.1667, 0.1667, 0.1674], ["Ga", 0.3333, 0.5, 0.1674], ["Ga", 0.5, 0.8333, 0.1674], ["Ga", 0.5, 0.3333, 0.1674], ["Ga", 0.6667, 0.6667, 0.1674], ["Ga", 0.8333, 1.0, 0.1674], ["Ga", 0.6667, 0.1667, 0.1674], ["Ga", 0.8333, 0.5, 0.1674], ["Ga", 0.0, 0.8333, 0.1674], ["Ga", 1.0, 0.3333, 0.1674], ["N", 0.0, 0.5, 0.1811], ["N", 0.1667, 0.8333, 0.1811], ["N", 0.0, 0.0, 0.1811], ["N", 0.1667, 0.3333, 0.1811], ["N", 0.3333, 0.6667, 0.1811], ["N", 0.3333, 0.1667, 0.1811], ["N", 0.5, 0.5, 0.1811], ["N", 0.6667, 0.8333, 0.1811], ["N", 0.5, 0.0, 0.1811], ["N", 0.6667, 0.3333, 0.1811], ["N", 0.8333, 0.6667, 0.1811], ["N", 0.8333, 0.1667, 0.1811], ["Ga", 0.0, 0.5, 0.2231], ["Ga", 0.1667, 0.8333, 0.2231], ["Ga", 0.0, 0.0, 0.2231], ["Ga", 0.1667, 0.3333, 0.2231], ["Ga", 0.3333, 0.6667, 0.2231], ["Ga", 0.3333, 0.1667, 0.2231], ["Ga", 0.5, 0.5, 0.2231], ["Ga", 0.6667, 0.8333, 0.2231], ["Ga", 0.5, 0.0, 0.2231], ["Ga", 0.6667, 0.3333, 0.2231], ["Ga", 0.8333, 0.6667, 0.2231], ["Ga", 0.8333, 0.1667, 0.2231], ["N", 0.1667, 0.6667, 0.2369], ["N", 0.3333, 1.0, 0.2369], ["N", 0.1667, 0.1667, 0.2369], ["N", 0.3333, 0.5, 0.2369], ["N", 0.5, 0.8333, 0.2369], ["N", 0.5, 0.3333, 0.2369], ["N", 0.6667, 0.6667, 0.2369], ["N", 0.8333, 1.0, 0.2369], ["N", 0.6667, 0.1667, 0.2369], ["N", 0.8333, 0.5, 0.2369], ["N", 0.0, 0.8333, 0.2369], ["N", 1.0, 0.3333, 0.2369], ["H", 0.3333, 1.0, 0.2588], ["H", 0.1667, 0.1667, 0.2588], ["H", 0.3333, 0.5, 0.2588], ["H", 0.5, 0.8333, 0.2588], ["H", 0.6667, 0.6667, 0.2588], ["H", 0.6667, 0.1667, 0.2588], ["H", 0.8333, 0.5, 0.2588], ["H", 0.0, 0.8333, 0.2588], ["H", 1.0, 0.3333, 0.2588], ["Ta", 0.722, 0.8571, 0.7845], ["O", 0.053, 0.3917, 0.6883], ["Ta", 0.0028, 0.8512, 0.9382], ["N", 0.0216, 0.466, 0.8492], ["O", 0.9255, 0.067, 0.6837], ["O", 0.4946, 0.4328, 0.7411], ["Ta", 0.9892, 0.8184, 0.7128], ["Ta", 0.6784, 0.8936, 0.8778], ["N", 0.2718, 0.5305, 0.7405], ["N", 0.6362, 0.4968, 0.9054], ["O", 0.7128, 0.3895, 0.9587], ["N", 0.2837, 0.2992, 0.6982], ["O", 0.4368, 0.5265, 0.8], ["O", 0.983, 0.9781, 0.9606], ["O", 0.3899, 0.9709, 0.7917], ["Ga", 0.352, 0.7686, 0.8747], ["O", 0.8462, 0.8372, 0.8121], ["O", 0.4677, 0.2848, 0.7937], ["Ta", 0.8337, 0.5385, 0.6629], ["O", 0.9699, 0.2205, 0.7428], ["N", 0.0829, 0.3654, 0.9049], ["Ga", 0.8311, 0.1945, 0.775], ["O", 0.9578, 0.7191, 0.7455], ["O", 0.1871, 0.8436, 0.6405], ["O", 0.5623, 0.7551, 0.9078], ["N", 0.8179, 0.3648, 0.9061], ["N", 0.6339, 0.6981, 0.8572], ["Ga", 0.8664, 0.047, 0.7212], ["Ta", 0.1102, 0.631, 0.8272], ["Ta", 0.3502, 0.0241, 0.9334], ["N", 0.3421, 0.5893, 0.8632], ["Ga", 0.6108, 0.3738, 0.7251], ["O", 0.9968, 0.5099, 0.7358], ["N", 0.3363, 0.1706, 0.6449], ["Ta", 0.8961, 0.512, 0.9377], ["Ga", 0.3343, 0.0998, 0.7885], ["O", 0.8366, 0.9983, 0.8526], ["O", 0.7303, 0.4674, 0.6964], ["Ga", 0.6664, 0.0182, 0.6569], ["O", 0.2326, 0.6069, 0.8037], ["N", 0.0165, 0.478, 0.9593], ["O", 0.9081, 0.3786, 0.7854], ["Ga", 0.1542, 0.4178, 0.8674], ["Ta", 0.5718, 0.0652, 0.7237], ["O", 0.0691, 0.9581, 0.8536], ["N", 0.5144, 0.0312, 0.6456], ["O", 0.6959, 0.3603, 0.8589], ["O", 0.4425, 0.8865, 0.7347], ["N", 0.4693, 0.501, 0.6445], ["O", 0.1915, 0.3154, 0.7762], ["N", 0.4975, 0.1839, 0.7057], ["O", 0.1484, 0.2964, 0.6409], ["N", 0.4438, 0.3728, 0.8577], ["Ga", 0.4769, 0.6588, 0.8304], ["O", 0.4619, 0.9642, 0.9596], ["O", 0.7139, 0.4494, 0.7589], ["N", 0.856, 0.6664, 0.9573], ["O", 0.6392, 0.8589, 0.9629], ["Ta", 0.1505, 0.6754, 0.6623], ["N", 0.9984, 0.6939, 0.6835], ["O", 0.8247, 0.7996, 0.6975], ["Ga", 0.3524, 0.3408, 0.9461], ["O", 0.1506, 0.0659, 0.8006], ["Ta", 0.4926, 0.5191, 0.8842], ["Ta", 0.907, 0.5296, 0.767], ["Ta", 0.0728, 0.8244, 0.8791], ["O", 0.7055, 0.1126, 0.8056], ["O", 0.3503, 0.4304, 0.9122], ["Ga", 0.8392, 0.8857, 0.6627], ["O", 0.1, 0.24, 0.8458], ["Ta", 0.0968, 0.1324, 0.7669], ["N", 0.2017, 0.7796, 0.8566], ["O", 0.9085, 0.6524, 0.856], ["N", 0.5351, 0.9087, 0.8584], ["N", 0.3421, 0.1664, 0.9568], ["O", 0.8044, 0.6638, 0.6408], ["N", 0.3245, 0.6413, 0.9564], ["O", 0.0066, 0.9644, 0.6412], ["O", 0.7359, 0.974, 0.7509], ["O", 0.1719, 0.9787, 0.6963], ["O", 0.1867, 0.3308, 0.9617], ["Ga", 0.9978, 0.2428, 0.6655], ["O", 0.9952, 0.6511, 0.7993], ["Ga", 0.7722, 0.6779, 0.8365], ["Ta", 0.5315, 0.9898, 0.8189], ["O", 0.6758, 0.5113, 0.8142], ["Ga", 0.4892, 0.6659, 0.6593], ["Ga", 0.5709, 0.4954, 0.7793], ["O", 0.9298, 0.0823, 0.7922], ["Ga", 0.3215, 0.333, 0.6588], ["N", 0.6622, 0.8443, 0.6467], ["Ga", 0.36, 0.7068, 0.722], ["Ga", 0.5116, 0.1879, 0.6602], ["Ga", 0.0799, 0.4086, 0.7266], ["Ga", 0.8939, 0.2417, 0.9054], ["O", 0.6911, 0.054, 0.6971], ["O", 0.4636, 0.6479, 0.6989], ["N", 0.9844, 0.5189, 0.6433], ["N", 0.5019, 0.5014, 0.9626], ["Ga", 0.2854, 0.5075, 0.7805], ["O", 0.2422, 0.7151, 0.6966], ["O", 0.6683, 0.6902, 0.7679], ["Ta", 0.0049, 0.0598, 0.8328], ["N", 0.1812, 0.9465, 0.9094], ["O", 0.1674, 0.86, 0.9602], ["O", 0.913, 0.8343, 0.903], ["Ta", 0.4766, 0.7998, 0.9402], ["Ga", 0.1794, 0.9982, 0.6564], ["Ga", 0.882, 0.4737, 0.8701], ["O", 0.67, 0.3516, 0.6434], ["O", 0.2609, 0.1137, 0.7519], ["Ga", 0.3787, 0.467, 0.7182], ["O", 0.378, 0.8501, 0.9114], ["N", 0.5573, 0.8232, 0.8046], ["Ga", 0.6284, 0.3226, 0.8995], ["O", 0.4851, 0.1511, 0.9082], ["O", 0.9946, 0.9932, 0.7364], ["O", 0.4854, 0.1274, 0.8363], ["O", 0.766, 0.0576, 0.9028], ["O", 0.0077, 0.6609, 0.9104], ["Ga", 0.661, 0.5452, 0.9444], ["Ta", 0.545, 0.3226, 0.8335], ["Ga", 0.3075, 0.1559, 0.7132], ["O", 0.8373, 0.167, 0.6418], ["O", 0.3181, 0.6711, 0.643], ["O", 0.6857, 0.1871, 0.7506], ["Ga", 0.17, 0.4647, 0.9392]]}, "definitions": "The barrier for holes is the channel's valence edge less the insulator's, and that for electrons is the insulator's conduction edge less the channel's. By our own rule, the glass's valence edge passes over one filled level for every 20 anions, which in oxides usually puts it 0.2 to 0.7 eV under the highest, and with nitrogen can put it further. Its conduction edge passes over up to as many empty levels that are spread over fewer than ten atoms.", "run_times": ["r²SCAN and HSE06 on the channel's crystal (4 atoms): 11 s on 16 vCPUs (Intel Xeon).", "melt, quench and vibrations of the glass with PET-MAD, 6 runs (114 atoms): 1,334 to 2,526 s each on 4 vCPUs (AMD EPYC, Intel Xeon).", "r²SCAN relaxation of the glass in the DFT code, 6 runs (114 atoms): 153 to 945 s each on 16 vCPUs (Intel Xeon).", "levels of the glass in the DFT code, once with HSE06 and twice with dielectric-dependent PBE0, 6 runs (114 atoms): 460 to 992 s each on 16 vCPUs (Intel Xeon).", "melt and quench of the insulator on the channel with PET-MAD, 10 runs (295 atoms): 1,318 to 2,660 s each on 16 vCPUs (AMD EPYC).", "r²SCAN relaxation of the stack in the DFT code, 10 runs (385 atoms): 457 to 805 s each on 16 vCPUs (Intel Xeon)."]}